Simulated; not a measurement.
{"formula": "TmCo3P2", "space_group": "Pmmn", "property": "magnetic ground state among collinear orders", "method": {"name": "r²SCAN", "program": "our DFT code", "known_error": "On metals of V to Ni other than oxides and halides in our tests, it told rightly whether a magnet has a net moment or is an antiferromagnet in 82 of 96, made strong magnets' net moments 14% too large on average, and gave moments to 13 of 22 that have no magnetic order. Its competing phases and elements may have used any of our builds. Put on one zero, their energies agreed within 0.13 meV per atom in nine of ten, but about one magnetic run in fifty ended in another state."}, "notes": ["The moments are spins alone, and a site's is that within a sphere whose radius is about 0.4 of its atom's shortest bond.", "A label such as Co1 counts that element's sites, in the structure's order.", "The polarisation is averaged over about 0.1 eV.", "Moments that are too large can reverse the polarisation's sign, as they do in iron.", "Tm is calculated as trivalent, with its 4f electrons held in the core, so their moment and levels are left out. Its PAW file is pslibrary's, regenerated with an added f projector that was set by agreement with VASP.", "r²SCAN puts the magnetic metals Cr, Fe and Co too low in energy beside many of their compounds, so one that has been made can seem unstable, most of all where that element is among its competing phases.", "In our tests r²SCAN made most magnetic metals' net moments too large, a few by over half. A weak moment can be several times too large, and even a large one may not be real."], "caution": "Some of these results are doubtful; see the notes after them.", "values": {"magnetic_order_without_4f_moments": "ferromagnetic", "kind_of_order_is_decided_in_this_method": true, "net_moment_without_4f_moments_μB_per_formula_unit": 1.08, "magnetisation_without_4f_moments_T": 0.17, "site_moments_without_4f_moments_μB": {"Co1": 0.29, "Co2": 1.48, "Co3": -0.16, "Co4": 0.78, "Co5": 0.14}, "spin_polarisation_at_fermi_level_percent_without_4f_moments": 10, "list_of_orders": [{"order": "parallel spins", "energy_meV_per_magnetic_atom": 0}, {"order": "spins opposed in none of the Co4–Co4 pairs at 2.51 Å, none of the Co2–Co4 pairs at 2.74 Å, all of the Co4–Co4 pairs at 5.99 Å and none of the Co2–Co4 pairs at 6.66 Å", "energy_meV_per_magnetic_atom": 4.0}, {"order": "spins opposed in none of the Co4–Co4 pairs at 2.51 Å, none of the Co2–Co4 pairs at 2.74 Å, all of the Co4–Co4 pairs at 5.99 Å and all of the Co2–Co4 pairs at 6.66 Å", "energy_meV_per_magnetic_atom": 7.1}, {"order": "spins opposed in all of the Co4–Co4 pairs at 2.51 Å, half of the Co2–Co4 pairs at 2.74 Å, half of the Co4–Co4 pairs at 5.99 Å and none of the Co2–Co4 pairs at 6.66 Å (0.3 to 1.5 μB on Co)", "energy_meV_per_magnetic_atom": 55}]}, "structure": {"origin_choice": 2, "cell": {"a": 3.652, "b": 10.369, "c": 12.022}, "sites": [["Tm", "2a", 0.25, 0.25, 0.022], ["Tm", "4e", 0.25, 0.068, 0.2939], ["Co", "2a", 0.25, 0.25, 0.487], ["Co", "2b", 0.25, 0.75, 0.3438], ["Co", "2b", 0.25, 0.75, 0.7969], ["Co", "4e", 0.25, 0.1292, 0.7905], ["Co", "4e", 0.25, 0.5469, 0.069], ["Co", "4e", 0.25, 0.5832, 0.5052], ["P", "2b", 0.25, 0.75, 0.1551], ["P", "2b", 0.25, 0.75, 0.6187], ["P", "4e", 0.25, 0.0957, 0.6075], ["P", "4e", 0.25, 0.5618, 0.884]], "relaxed_in": "r²SCAN", "starting_structure": "a calculated one from the Materials Project"}, "ground_state": {"method": "r²SCAN", "program": "our DFT code", "energy_above_hull_meV_per_atom": 1}, "notes_on_the_results": {"notes": ["By their coarse meshes of k-points, the list's energies can be several meV off.", "This is the lowest state found from 24 collinear starts. The list's distances and energies, per magnetic atom, are from rougher runs with fewer k-points, on the structure relaxed from parallel spins. With the full k-points, and relaxed only where that promised a gain, the best other state lies 4.1 meV per magnetic atom higher. The list leaves out further states, from +7.2 up. The atoms that count as magnetic here are 1/3 of the Co."]}}